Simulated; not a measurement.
{"formula": "Zn2SnO4", "space_group": "Imma", "property": "point defect", "of": {"defect": "interstitial H"}, "method": {"name": "DD-RSH-CAM supercell at one k-point, with the atoms held where r²SCAN left them after a search in PBEsol, and corrected for its size", "program": "VASP 6.6.1, with our DFT code for the band gap and the permittivities, and pydefect 0.10.1 for the correction", "known_error": "Hydrogen's levels were 0.13 eV from measured ones on average in eight semiconductors."}, "notes": ["Charges from +1 to −1 were calculated, in a supercell of 84 atoms whose images lie 10.5 Å apart. There, at one mean-value k-point, away from Γ, VASP relaxed 13 defect structures with PBEsol, and then, with r²SCAN, the best at each charge that the defect held. A relaxation stops, often at its first step in the second functional, once it is predicted to gain under 4 meV more in the first or 8 meV in the second, and that gain is counted. One that runs out of steps may have up to 50 meV left. The size correction (after Kumagai and Oba) uses a static permittivity of 10.7 to 11.2 by axis.", "VASP then ran DD-RSH-CAM on four of the defect's structures and on the perfect cell, with the atoms held. Those are the states that were stable in r²SCAN or might become so, and the hybrid hasn't tested any other charge. The valence-band top is the perfect cell's highest level, moved by r²SCAN's step from its k-point to the true top, and the gap of 4.3 eV is DD-RSH-CAM's by our DFT code. These values leave out spin–orbit coupling, which hardly changes the ground state's gap. DD-RSH-CAM's share of exact exchange falls from 100% at short range to 24% at long range, which is the inverse of the crystal's electronic permittivity, and is half way between at 0.3 Å.", "Only its likeliest places were calculated, so a lower one may have been missed. Only the nearest neighbours are listed, so longer bonds may be left out.", "The remaining notes are on the crystal's structure and ground state.", "The gap of an oxide of Zn, Cd, In or tetravalent Sn in r²SCAN is often half the real one."], "caution": "Some of these results are doubtful; see the notes after them.", "values": {"host_band_gap_eV": 4.31, "stable_charges": [1, 0], "transition_levels": [{"charges": "+1/0", "above_valence_band_eV": 4.28, "below_conduction_band_eV": 0.03, "kind": "shallow donor"}]}, "structure": {"cell": {"a": 5.996, "b": 6.236, "c": 8.672}, "sites": [["Zn", "4c", 0.25, 0.25, 0.25], ["Zn", "4e", 0, 0.25, 0.641], ["Sn", "4a", 0, 0, 0], ["O", "8h", 0, 0.0168, 0.2348], ["O", "8i", 0.2332, 0.25, 0.0008]], "relaxed_in": "r²SCAN", "starting_structure": "a calculated one from the Materials Project"}, "ground_state": {"method": "r²SCAN", "program": "our DFT code", "energy_above_hull_meV_per_atom": 19, "magnetic_order": "none"}, "notes_on_the_results": {"notes": ["As the Fermi level rises through the gap, the defect's charge goes from +1 to 0. (+1/0) is shallow: no deeper state of its electron was found, and a hydrogen-like model with a calculated band mass of 0.25 free-electron masses binds it by roughly 0.029 eV. No negative state was found to be stable in the gap.", "Counting from the valence-band top, the study from r²SCAN's energies, in HSE06's gap of 2.8 eV, has (+1/0) shallow, about 0.029 eV from the conduction-band bottom by a hydrogen-like model.", "At a charge of +1, it has 1 O at 1.01 Å.", "These further numbers aren't settled. Another state at a charge of 0 isn't counted, since some of the charge is in a band. If it is counted, then by DD-RSH-CAM's own states, at +1, 0 and −1, (+1/0) lies 0.53 eV inside the conduction band. The energy of so spread an electron depends on the cell. At its one k-point, the perfect crystal's lowest empty level lies 1.05 eV above the conduction-band bottom, and the electron gains up to 0.44 eV by exchange with itself.", "A shallow level's depth isn't the hybrid's own, since the model takes its mass and permittivity from the study in r²SCAN. In our tests on nine oxides of Zn, Cd or main-group metals, DD-RSH-CAM's gap was always wider than the measured one, by 0.7 eV on average. So this gap may be too wide, and levels may lie nearer one edge or both than is given.", "The remaining notes are on the crystal's structure and ground state.", "Learned potentials relaxed some other structures of this formula and put them higher, and DFT didn't calculate them, so one may still be lower."]}, "run_times": {"this_property": ["Our DFT code, r²SCAN DFPT permittivity and Born charges with their ground state (14 atoms, 5×5×5 k-mesh, further k-points of its own for the field's response): 3.1 min on 4 vCPUs (Intel Xeon 6975P-C).", "Our DFT code, RPA@r²SCAN dielectric matrix at one q-point with its ground state (14 atoms, 4 k-points, 676 empty bands, 150 eV screening cutoff): 7 s on 16 vCPUs (AMD EPYC).", "Our DFT code, DD-RSH-CAM single point (14 atoms, 4×4×4 k-mesh): 23 s on 16 vCPUs (AMD EPYC).", "Our DFT code, r²SCAN single point (14 atoms, 4×4×4 k-mesh): 7 s on 4 vCPUs (AMD EPYC).", "Our DFT code, HSE06 single point (14 atoms, 4×4×4 k-mesh): 36 s on 16 vCPUs (AMD EPYC).", "Our DFT code, r²SCAN single point with band energies (14 atoms, 5×5×5 k-mesh, bands at 4 k-points): 9 s on 4 vCPUs (AMD EPYC).", "Our DFT code, r²SCAN DFPT Γ-point phonons, permittivity and Born charges with their ground state (14 atoms, 5×5×5 k-mesh, further k-points of its own for the field's response): 59 s on 16 vCPUs (AMD EPYC).", "pydefect, finite-size charge corrections, 15 runs: 2 to 3 s each on 4 vCPUs (AMD EPYC), summing to 31 s.", "Its runs, timed or not, include those on the perfect crystal, and the semilocal search for the defect's structures."]}}